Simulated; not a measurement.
{"material": "amorphous B₀.₈Dy₀.₂O₁.₅ on 4H-SiC", "family": "amorphous insulators on GaN and silicon carbide", "design": {"channel": "4H-SiC", "host": "B", "guest": "Dy", "share": 0.2, "nitrogen": 0}, "what": "one periodic stack of amorphous B₀.₈Dy₀.₂O₁.₅ and 4H-SiC(0001), with two interfaces", "formula": "Dy9B37C120H24O81Si120", "method": "Quenched from the melt with the learned potential PET-MAD, and partly relaxed in r²SCAN (our DFT code) with the channel's inner planes held. The barriers use this stack's line-up, HSE06 edges for the channel, and dielectric-dependent PBE0 edges for the vibrating glass. The channel is two mirrored halves, whose backs are capped with hydrogen and face each other across a gap.", "check_against_measurements": {"summary": "Barriers for holes were compared with 18 photoemission values from three groups, mostly of simple oxides on GaN. A change of insulator within one group's values was 0.63 eV off, against 1.03 eV for predicting no change, but among the metal oxides alone it was hardly better than predicting no change. Barriers for electrons failed the same check (1.6 eV off, no better than no change), and oxynitrides, the interface's own dipole and the other properties are unchecked.", "properties": {"barrier for holes": {"bar": "missed, with an error in a change of 0.63 eV, where 0.5 was allowed and predicting no change gives 1.03", "least_change_taken_as_resolved": "0.65 eV"}}, "failed": {"barrier for electrons": "an error in a change of 1.63 eV, against a bar of 0.50 and 1.60 for predicting no change"}}, "known_limit": "Against 12 measured cases on GaN and SiC, ten of this method's conduction edges were within about 0.8 eV, as often high as low. MgO's was about 3 eV too low, and that of an oxide of Al and Ti 1.5 eV too high. So a change in the barrier for electrons between insulators was no better than predicting none. Where our DFT code holds a lanthanide's 4f shell in the core, it uses pslibrary's PAW files with an added f projector. That projector was set by agreement with VASP, so a repeat in VASP isn't wholly independent.", "caveats": ["The learned potential treated Dy as Y. DFT has Dy with its 4f shell in the core, so the edges leave out any 4f levels.", "By our own rule, a cell is partly crystallised if its cations' strongest Bragg peak is over half a perfect crystal's. Glassy ones have 0.15 to 0.4 of it, and some lie between.", "The hybrid's gaps of these glasses can miss those of real films by about 2 eV either way. Silica's is 9.9 eV against a measured 8.9 (Afanas'ev and Stesmans, 2000), and MgO's barriers on GaN are 2.3 eV for holes and 0.1 for electrons, against a measured 1.2 and 2.8 (Supardan and colleagues, 2019)."], "quench_ps": 13.8, "partly_crystallised": false, "strongest_bragg_peak_of_the_cations": 0.263, "barriers_ev": {"electrons": 2.38, "holes": 2.997}, "r2scan_gap_at_one_k_point_ev": 3.087, "largest_force_left_ev_angstrom": 0.111, "structure_from_learned_potential": {"lattice_angstrom": [[9.228, 5.328, 0.0], [-9.228, 5.328, 0.0], [0.0, 0.0, 45.076]], "sites_fractional": [["Si", 0.9954, 0.4984, 0.6101], ["Si", 0.1634, 0.8308, 0.6085], ["Si", 0.0013, 0.0029, 0.6083], ["Si", 0.1639, 0.3336, 0.6052], ["Si", 0.3328, 0.6695, 0.6077], ["Si", 0.3344, 0.1666, 0.6066], ["Si", 0.5009, 0.5042, 0.6072], ["Si", 0.6677, 0.845, 0.6081], ["Si", 0.4949, 0.0056, 0.6071], ["Si", 0.6648, 0.3345, 0.6089], ["Si", 0.8223, 0.665, 0.6099], ["Si", 0.8308, 0.166, 0.6066], ["C", 0.1634, 0.6648, 0.5947], ["C", 0.3275, 0.9977, 0.5929], ["C", 0.1674, 0.1666, 0.5936], ["C", 0.3331, 0.5023, 0.5939], ["C", 0.4987, 0.8388, 0.5944], ["C", 0.4995, 0.3359, 0.5939], ["C", 0.6644, 0.6742, 0.5941], ["C", 0.836, 0.0031, 0.5934], ["C", 0.6649, 0.1682, 0.5936], ["C", 0.8306, 0.5029, 0.5951], ["C", 0.9952, 0.8313, 0.596], ["C", 0.9961, 0.3336, 0.5936], ["Si", 0.1657, 0.6661, 0.5526], ["Si", 0.3321, 0.9991, 0.5517], ["Si", 0.1667, 0.1661, 0.5518], ["Si", 0.3336, 0.5007, 0.552], ["Si", 0.4998, 0.8344, 0.5522], ["Si", 0.5003, 0.3339, 0.5521], ["Si", 0.6667, 0.6684, 0.5523], ["Si", 0.8339, 0.0003, 0.5518], ["Si", 0.6664, 0.1671, 0.552], ["Si", 0.8329, 0.5008, 0.5529], ["Si", 0.9987, 0.8323, 0.5529], ["Si", 0.9987, 0.3335, 0.5519], ["C", 0.1667, 0.5, 0.5383], ["C", 0.3333, 0.8333, 0.5383], ["C", 0.1667, 1.0, 0.5383], ["C", 0.3333, 0.3333, 0.5383], ["C", 0.5, 0.6667, 0.5383], ["C", 0.5, 0.1667, 0.5383], ["C", 0.6667, 0.5, 0.5383], ["C", 0.8333, 0.8333, 0.5383], ["C", 0.6667, 1.0, 0.5383], ["C", 0.8333, 0.3333, 0.5383], ["C", 0.0, 0.6667, 0.5383], ["C", 0.0, 0.1667, 0.5383], ["Si", 0.1667, 0.5, 0.4962], ["Si", 0.3333, 0.8333, 0.4962], ["Si", 0.1667, 1.0, 0.4962], ["Si", 0.3333, 0.3333, 0.4962], ["Si", 0.5, 0.6667, 0.4962], ["Si", 0.5, 0.1667, 0.4962], ["Si", 0.6667, 0.5, 0.4962], ["Si", 0.8333, 0.8333, 0.4962], ["Si", 0.6667, 1.0, 0.4962], ["Si", 0.8333, 0.3333, 0.4962], ["Si", 0.0, 0.6667, 0.4962], ["Si", 0.0, 0.1667, 0.4962], ["C", 0.1667, 0.6667, 0.4822], ["C", 0.3333, 0.0, 0.4822], ["C", 0.1667, 0.1667, 0.4822], ["C", 0.3333, 0.5, 0.4822], ["C", 0.5, 0.8333, 0.4822], ["C", 0.5, 0.3333, 0.4822], ["C", 0.6667, 0.6667, 0.4822], ["C", 0.8333, 0.0, 0.4822], ["C", 0.6667, 0.1667, 0.4822], ["C", 0.8333, 0.5, 0.4822], ["C", 0.0, 0.8333, 0.4822], ["C", 0.0, 0.3333, 0.4822], ["Si", 0.1667, 0.6667, 0.4404], ["Si", 0.3333, 0.0, 0.4404], ["Si", 0.1667, 0.1667, 0.4404], ["Si", 0.3333, 0.5, 0.4404], ["Si", 0.5, 0.8333, 0.4404], ["Si", 0.5, 0.3333, 0.4404], ["Si", 0.6667, 0.6667, 0.4404], ["Si", 0.8333, 0.0, 0.4404], ["Si", 0.6667, 0.1667, 0.4404], ["Si", 0.8333, 0.5, 0.4404], ["Si", 0.0, 0.8333, 0.4404], ["Si", 0.0, 0.3333, 0.4404], ["C", 1.0, 0.5, 0.4265], ["C", 0.1667, 0.8333, 0.4265], ["C", 0.0, 0.0, 0.4265], ["C", 0.1667, 0.3333, 0.4265], ["C", 0.3333, 0.6667, 0.4265], ["C", 0.3333, 0.1667, 0.4265], ["C", 0.5, 0.5, 0.4265], ["C", 0.6667, 0.8333, 0.4265], ["C", 0.5, 1.0, 0.4265], ["C", 0.6667, 0.3333, 0.4265], ["C", 0.8333, 0.6667, 0.4265], ["C", 0.8333, 0.1667, 0.4265], ["Si", 1.0, 0.5, 0.3845], ["Si", 0.1667, 0.8333, 0.3845], ["Si", 0.0, 0.0, 0.3845], ["Si", 0.1667, 0.3333, 0.3845], ["Si", 0.3333, 0.6667, 0.3845], ["Si", 0.3333, 0.1667, 0.3845], ["Si", 0.5, 0.5, 0.3845], ["Si", 0.6667, 0.8333, 0.3845], ["Si", 0.5, 1.0, 0.3845], ["Si", 0.6667, 0.3333, 0.3845], ["Si", 0.8333, 0.6667, 0.3845], ["Si", 0.8333, 0.1667, 0.3845], ["C", 0.1667, 0.6667, 0.3705], ["C", 0.3333, 0.0, 0.3705], ["C", 0.1667, 0.1667, 0.3705], ["C", 0.3333, 0.5, 0.3705], ["C", 0.5, 0.8333, 0.3705], ["C", 0.5, 0.3333, 0.3705], ["C", 0.6667, 0.6667, 0.3705], ["C", 0.8333, 0.0, 0.3705], ["C", 0.6667, 0.1667, 0.3705], ["C", 0.8333, 0.5, 0.3705], ["C", 0.0, 0.8333, 0.3705], ["C", 0.0, 0.3333, 0.3705], ["H", 0.1667, 0.6667, 0.3468], ["H", 0.3333, 0.0, 0.3468], ["H", 0.1667, 0.1667, 0.3468], ["H", 0.3333, 0.5, 0.3468], ["H", 0.5, 0.8333, 0.3468], ["H", 0.5, 0.3333, 0.3468], ["H", 0.6667, 0.6667, 0.3468], ["H", 0.8333, 0.0, 0.3468], ["H", 0.6667, 0.1667, 0.3468], ["H", 0.8333, 0.5, 0.3468], ["H", 0.0, 0.8333, 0.3468], ["H", 0.0, 0.3333, 0.3468], ["Si", 0.0008, 0.4999, 0.9971], ["Si", 0.1714, 0.8358, 0.0009], ["Si", 1.0, 0.9986, 0.0008], ["Si", 0.1641, 0.3324, 0.9982], ["Si", 0.3377, 0.6601, 0.999], ["Si", 0.3366, 0.1727, 0.0022], ["Si", 0.5007, 0.5039, 0.0032], ["Si", 0.6689, 0.8417, 1.0], ["Si", 0.4926, 0.9977, 0.0012], ["Si", 0.6609, 0.3347, 0.9996], ["Si", 0.8362, 0.6761, 0.9991], ["Si", 0.8291, 0.1628, 0.9991], ["C", 0.1706, 0.6659, 0.0123], ["C", 0.3323, 0.0032, 0.0156], ["C", 0.1658, 0.167, 0.0134], ["C", 0.3308, 0.4968, 0.0151], ["C", 0.4984, 0.8323, 0.0135], ["C", 0.5015, 0.338, 0.016], ["C", 0.669, 0.6735, 0.0138], ["C", 0.8347, 0.002, 0.0146], ["C", 0.6634, 0.1668, 0.0128], ["C", 0.8326, 0.5031, 0.0112], ["C", 0.0037, 0.8339, 0.0145], ["C", 0.9958, 0.3312, 0.0126], ["Si", 0.1676, 0.666, 0.0551], ["Si", 0.333, 0.0004, 0.0567], ["Si", 0.1662, 0.1669, 0.0556], ["Si", 0.332, 0.4993, 0.0562], ["Si", 0.4994, 0.8326, 0.0557], ["Si", 0.5004, 0.3341, 0.0569], ["Si", 0.6677, 0.6686, 0.0559], ["Si", 0.8337, 0.0006, 0.0561], ["Si", 0.6664, 0.1671, 0.0554], ["Si", 0.8334, 0.5007, 0.0547], ["Si", 0.0007, 0.8332, 0.0561], ["Si", 0.9991, 0.3328, 0.0549], ["C", 0.1667, 0.5, 0.0697], ["C", 0.3333, 0.8333, 0.0697], ["C", 0.1667, 1.0, 0.0697], ["C", 0.3333, 0.3333, 0.0697], ["C", 0.5, 0.6667, 0.0697], ["C", 0.5, 0.1667, 0.0697], ["C", 0.6667, 0.5, 0.0697], ["C", 0.8333, 0.8333, 0.0697], ["C", 0.6667, 1.0, 0.0697], ["C", 0.8333, 0.3333, 0.0697], ["C", 0.0, 0.6667, 0.0697], ["C", 0.0, 0.1667, 0.0697], ["Si", 0.1667, 0.5, 0.1117], ["Si", 0.3333, 0.8333, 0.1117], ["Si", 0.1667, 1.0, 0.1117], ["Si", 0.3333, 0.3333, 0.1117], ["Si", 0.5, 0.6667, 0.1117], ["Si", 0.5, 0.1667, 0.1117], ["Si", 0.6667, 0.5, 0.1117], ["Si", 0.8333, 0.8333, 0.1117], ["Si", 0.6667, 1.0, 0.1117], ["Si", 0.8333, 0.3333, 0.1117], ["Si", 0.0, 0.6667, 0.1117], ["Si", 0.0, 0.1667, 0.1117], ["C", 0.1667, 0.6667, 0.1257], ["C", 0.3333, 0.0, 0.1257], ["C", 0.1667, 0.1667, 0.1257], ["C", 0.3333, 0.5, 0.1257], ["C", 0.5, 0.8333, 0.1257], ["C", 0.5, 0.3333, 0.1257], ["C", 0.6667, 0.6667, 0.1257], ["C", 0.8333, 0.0, 0.1257], ["C", 0.6667, 0.1667, 0.1257], ["C", 0.8333, 0.5, 0.1257], ["C", 0.0, 0.8333, 0.1257], ["C", 0.0, 0.3333, 0.1257], ["Si", 0.1667, 0.6667, 0.1676], ["Si", 0.3333, 0.0, 0.1676], ["Si", 0.1667, 0.1667, 0.1676], ["Si", 0.3333, 0.5, 0.1676], ["Si", 0.5, 0.8333, 0.1676], ["Si", 0.5, 0.3333, 0.1676], ["Si", 0.6667, 0.6667, 0.1676], ["Si", 0.8333, 0.0, 0.1676], ["Si", 0.6667, 0.1667, 0.1676], ["Si", 0.8333, 0.5, 0.1676], ["Si", 0.0, 0.8333, 0.1676], ["Si", 0.0, 0.3333, 0.1676], ["C", 1.0, 0.5, 0.1814], ["C", 0.1667, 0.8333, 0.1814], ["C", 0.0, 0.0, 0.1814], ["C", 0.1667, 0.3333, 0.1814], ["C", 0.3333, 0.6667, 0.1814], ["C", 0.3333, 0.1667, 0.1814], ["C", 0.5, 0.5, 0.1814], ["C", 0.6667, 0.8333, 0.1814], ["C", 0.5, 1.0, 0.1814], ["C", 0.6667, 0.3333, 0.1814], ["C", 0.8333, 0.6667, 0.1814], ["C", 0.8333, 0.1667, 0.1814], ["Si", 1.0, 0.5, 0.2234], ["Si", 0.1667, 0.8333, 0.2234], ["Si", 0.0, 0.0, 0.2234], ["Si", 0.1667, 0.3333, 0.2234], ["Si", 0.3333, 0.6667, 0.2234], ["Si", 0.3333, 0.1667, 0.2234], ["Si", 0.5, 0.5, 0.2234], ["Si", 0.6667, 0.8333, 0.2234], ["Si", 0.5, 1.0, 0.2234], ["Si", 0.6667, 0.3333, 0.2234], ["Si", 0.8333, 0.6667, 0.2234], ["Si", 0.8333, 0.1667, 0.2234], ["C", 0.1667, 0.6667, 0.2374], ["C", 0.3333, 0.0, 0.2374], ["C", 0.1667, 0.1667, 0.2374], ["C", 0.3333, 0.5, 0.2374], ["C", 0.5, 0.8333, 0.2374], ["C", 0.5, 0.3333, 0.2374], ["C", 0.6667, 0.6667, 0.2374], ["C", 0.8333, 0.0, 0.2374], ["C", 0.6667, 0.1667, 0.2374], ["C", 0.8333, 0.5, 0.2374], ["C", 0.0, 0.8333, 0.2374], ["C", 0.0, 0.3333, 0.2374], ["H", 0.1667, 0.6667, 0.2612], ["H", 0.3333, 0.0, 0.2612], ["H", 0.1667, 0.1667, 0.2612], ["H", 0.3333, 0.5, 0.2612], ["H", 0.5, 0.8333, 0.2612], ["H", 0.5, 0.3333, 0.2612], ["H", 0.6667, 0.6667, 0.2612], ["H", 0.8333, 0.0, 0.2612], ["H", 0.6667, 0.1667, 0.2612], ["H", 0.8333, 0.5, 0.2612], ["H", 0.0, 0.8333, 0.2612], ["H", 0.0, 0.3333, 0.2612], ["B", 0.7871, 0.6882, 0.7658], ["O", 0.0396, 0.0578, 0.7404], ["B", 0.9074, 0.851, 0.9487], ["O", 0.5895, 0.6049, 0.8134], ["O", 0.2562, 0.4714, 0.7818], ["O", 0.2879, 0.1241, 0.727], ["B", 0.3599, 0.7191, 0.672], ["B", 0.31, 0.77, 0.8854], ["O", 0.4617, 0.714, 0.6897], ["O", 0.625, 0.3303, 0.9635], ["O", 0.7987, 0.1304, 0.9628], ["O", 0.2762, 0.7693, 0.6843], ["O", 0.7965, 0.5499, 0.8422], ["O", 0.2935, 0.8742, 0.8708], ["O", 0.7206, 0.3023, 0.764], ["B", 0.9077, 0.301, 0.878], ["O", 0.2196, 0.6927, 0.9073], ["O", 0.1633, 0.0489, 0.8861], ["B", 0.4809, 0.9388, 0.7533], ["O", 0.5035, 0.72, 0.7699], ["O", 0.886, 0.5873, 0.9113], ["B", 0.2983, 0.0495, 0.7032], ["O", 0.3384, 0.8598, 0.7509], ["O", 0.3452, 0.6768, 0.6433], ["O", 0.5775, 0.0721, 0.8793], ["O", 0.5452, 0.9508, 0.7841], ["O", 0.4437, 0.1541, 0.8365], ["B", 0.5062, 0.6216, 0.6987], ["Dy", 0.9364, 0.0327, 0.7906], ["B", 0.4899, 0.287, 0.9518], ["O", 0.4364, 0.3839, 0.8778], ["B", 0.714, 0.0604, 0.7197], ["O", 0.0174, 0.5157, 0.7851], ["O", 0.6592, 0.3242, 0.6446], ["Dy", 0.0957, 0.8188, 0.9047], ["B", 0.4539, 0.2627, 0.82], ["O", 0.399, 0.5092, 0.9209], ["O", 0.8154, 0.1461, 0.6436], ["B", 0.0176, 0.0512, 0.6731], ["O", 0.359, 0.6333, 0.962], ["O", 0.2398, 0.4437, 0.6844], ["O", 0.3487, 0.1563, 0.6428], ["B", 0.7643, 0.3225, 0.7343], ["B", 0.1772, 0.3623, 0.7619], ["O", 0.7037, 0.0312, 0.6874], ["O", 0.6768, 0.8823, 0.6442], ["O", 0.1596, 0.4112, 0.7332], ["O", 0.249, 0.8681, 0.8083], ["O", 0.4172, 0.521, 0.7212], ["O", 0.6284, 0.6243, 0.6886], ["O", 0.0123, 0.5034, 0.9618], ["O", 0.6883, 0.5732, 0.7548], ["O", 0.6644, 0.9896, 0.9202], ["B", 0.4848, 0.4476, 0.9078], ["O", 0.1539, 0.3238, 0.6405], ["O", 0.7527, 0.3401, 0.8152], ["O", 0.1828, 0.9241, 0.6929], ["O", 0.672, 0.8692, 0.9636], ["B", 0.7282, 0.0122, 0.6594], ["O", 0.0057, 0.2766, 0.7754], ["O", 0.8449, 0.7163, 0.9635], ["B", 0.9185, 0.0079, 0.7221], ["O", 0.9838, 0.4814, 0.6455], ["B", 0.8542, 0.6936, 0.8499], ["B", 0.5754, 0.8369, 0.7865], ["Dy", 0.4708, 0.489, 0.7751], ["O", 0.7875, 0.4304, 0.7164], ["O", 0.9189, 0.9631, 0.6936], ["B", 0.1956, 0.9477, 0.8022], ["O", 0.7824, 0.6526, 0.6463], ["Dy", 0.2619, 0.6828, 0.781], ["O", 0.1689, 0.3403, 0.9629], ["O", 0.1485, 0.0303, 0.796], ["O", 0.3855, 0.3412, 0.8264], ["O", 0.0038, 0.0086, 0.6445], ["O", 0.5739, 0.0046, 0.7313], ["O", 0.3631, 0.1941, 0.9662], ["O", 0.0414, 0.3722, 0.8881], ["O", 0.7775, 0.7701, 0.8443], ["O", 0.6782, 0.8614, 0.8089], ["O", 0.6389, 0.5633, 0.907], ["B", 0.6729, 0.3223, 0.7901], ["O", 0.9628, 0.0932, 0.8332], ["B", 0.1726, 0.317, 0.6693], ["Dy", 0.3871, 0.1375, 0.8871], ["O", 0.8409, 0.367, 0.8635], ["B", 0.4213, 0.5533, 0.9501], ["B", 0.3894, 0.4159, 0.8521], ["O", 0.2381, 0.2674, 0.7588], ["B", 0.2704, 0.4582, 0.7139], ["O", 0.3296, 0.9869, 0.9237], ["B", 0.8008, 0.4229, 0.841], ["B", 0.6475, 0.6008, 0.6594], ["B", 0.6847, 0.0734, 0.8952], ["B", 0.3328, 0.9445, 0.951], ["O", 0.7962, 0.2208, 0.7217], ["O", 0.3402, 0.51, 0.8512], ["O", 0.3695, 0.7151, 0.8241], ["O", 0.9805, 0.7823, 0.8625], ["B", 0.2057, 0.836, 0.6734], ["O", 0.5014, 0.5124, 0.9667], ["O", 0.8805, 0.8039, 0.7779], ["Dy", 0.4661, 0.9527, 0.8371], ["O", 0.8017, 0.0038, 0.735], ["O", 0.4174, 0.7409, 0.8743], ["Dy", 0.8159, 0.3375, 0.6758], ["Dy", 0.9519, 0.9963, 0.8733], ["B", 0.3745, 0.65, 0.8494], ["B", 0.9963, 0.3902, 0.7816], ["O", 0.1636, 0.8294, 0.6447], ["O", 0.9079, 0.8574, 0.9191], ["B", 0.4282, 0.1048, 0.6574], ["O", 0.4619, 0.9822, 0.9653], ["O", 0.4278, 0.1103, 0.6879], ["B", 0.1884, 0.146, 0.7408], ["O", 0.4755, 0.3192, 0.9229], ["O", 0.828, 0.15, 0.8851], ["O", 0.5204, 0.5198, 0.6435], ["O", 0.1964, 0.8555, 0.9644], ["O", 0.1188, 0.1872, 0.6837], ["B", 0.7128, 0.9989, 0.9486], ["Dy", 0.1422, 0.4754, 0.9288], ["B", 0.7644, 0.5768, 0.9109], ["O", 0.984, 0.979, 0.9648], ["O", 0.5344, 0.3077, 0.7933], ["O", 0.4832, 0.0258, 0.6435], ["B", 0.6777, 0.737, 0.8218]]}, "structure_after_r2scan": {"lattice_angstrom": [[9.228, 5.328, 0.0], [-9.228, 5.328, 0.0], [0.0, 0.0, 45.076]], "sites_fractional": [["Si", 0.9949, 0.4962, 0.6099], ["Si", 0.1671, 0.8321, 0.6089], ["Si", 0.0014, 0.9998, 0.6082], ["Si", 0.1626, 0.3311, 0.6061], ["Si", 0.3338, 0.6672, 0.6084], ["Si", 0.3363, 0.1676, 0.6069], ["Si", 0.5022, 0.5029, 0.6069], ["Si", 0.668, 0.842, 0.6075], ["Si", 0.4964, 0.0047, 0.6075], ["Si", 0.6613, 0.3298, 0.6071], ["Si", 0.8245, 0.6636, 0.6091], ["Si", 0.8303, 0.1635, 0.6069], ["C", 0.1643, 0.6638, 0.5954], ["C", 0.3293, 0.9981, 0.5931], ["C", 0.1675, 0.1656, 0.5941], ["C", 0.3325, 0.4996, 0.5945], ["C", 0.4984, 0.8367, 0.5946], ["C", 0.4999, 0.3357, 0.5929], ["C", 0.6656, 0.6727, 0.5938], ["C", 0.8367, 0.0018, 0.5934], ["C", 0.666, 0.1665, 0.5932], ["C", 0.8295, 0.4994, 0.5952], ["C", 0.9973, 0.8297, 0.5959], ["C", 0.9961, 0.3319, 0.5939], ["Si", 0.166, 0.6659, 0.5529], ["Si", 0.3323, 0.9991, 0.5519], ["Si", 0.1669, 0.1659, 0.5521], ["Si", 0.3333, 0.5, 0.5522], ["Si", 0.4995, 0.8341, 0.5524], ["Si", 0.5002, 0.3339, 0.5517], ["Si", 0.6668, 0.6682, 0.5521], ["Si", 0.8342, 0.0003, 0.5518], ["Si", 0.6667, 0.1667, 0.5518], ["Si", 0.8326, 0.4998, 0.5527], ["Si", 0.9992, 0.8322, 0.5529], ["Si", 0.9986, 0.3331, 0.5521], ["C", 0.1667, 0.5, 0.5383], ["C", 0.3333, 0.8333, 0.5383], ["C", 0.1667, 1.0, 0.5383], ["C", 0.3333, 0.3333, 0.5383], ["C", 0.5, 0.6667, 0.5383], ["C", 0.5, 0.1667, 0.5383], ["C", 0.6667, 0.5, 0.5383], ["C", 0.8333, 0.8333, 0.5383], ["C", 0.6667, 1.0, 0.5383], ["C", 0.8333, 0.3333, 0.5383], ["C", 0.0, 0.6667, 0.5383], ["C", 0.0, 0.1667, 0.5383], ["Si", 0.1667, 0.5, 0.4962], ["Si", 0.3333, 0.8333, 0.4962], ["Si", 0.1667, 1.0, 0.4962], ["Si", 0.3333, 0.3333, 0.4962], ["Si", 0.5, 0.6667, 0.4962], ["Si", 0.5, 0.1667, 0.4962], ["Si", 0.6667, 0.5, 0.4962], ["Si", 0.8333, 0.8333, 0.4962], ["Si", 0.6667, 1.0, 0.4962], ["Si", 0.8333, 0.3333, 0.4962], ["Si", 0.0, 0.6667, 0.4962], ["Si", 0.0, 0.1667, 0.4962], ["C", 0.1667, 0.6667, 0.4822], ["C", 0.3333, 0.0, 0.4822], ["C", 0.1667, 0.1667, 0.4822], ["C", 0.3333, 0.5, 0.4822], ["C", 0.5, 0.8333, 0.4822], ["C", 0.5, 0.3333, 0.4822], ["C", 0.6667, 0.6667, 0.4822], ["C", 0.8333, 0.0, 0.4822], ["C", 0.6667, 0.1667, 0.4822], ["C", 0.8333, 0.5, 0.4822], ["C", 0.0, 0.8333, 0.4822], ["C", 0.0, 0.3333, 0.4822], ["Si", 0.1667, 0.6667, 0.4404], ["Si", 0.3333, 0.0, 0.4404], ["Si", 0.1667, 0.1667, 0.4404], ["Si", 0.3333, 0.5, 0.4404], ["Si", 0.5, 0.8333, 0.4404], ["Si", 0.5, 0.3333, 0.4404], ["Si", 0.6667, 0.6667, 0.4404], ["Si", 0.8333, 0.0, 0.4404], ["Si", 0.6667, 0.1667, 0.4404], ["Si", 0.8333, 0.5, 0.4404], ["Si", 0.0, 0.8333, 0.4404], ["Si", 0.0, 0.3333, 0.4404], ["C", 1.0, 0.5, 0.4265], ["C", 0.1667, 0.8333, 0.4265], ["C", 0.0, 0.0, 0.4265], ["C", 0.1667, 0.3333, 0.4265], ["C", 0.3333, 0.6667, 0.4265], ["C", 0.3333, 0.1667, 0.4265], ["C", 0.5, 0.5, 0.4265], ["C", 0.6667, 0.8333, 0.4265], ["C", 0.5, 1.0, 0.4265], ["C", 0.6667, 0.3333, 0.4265], ["C", 0.8333, 0.6667, 0.4265], ["C", 0.8333, 0.1667, 0.4265], ["Si", 1.0, 0.5, 0.3845], ["Si", 0.1667, 0.8333, 0.3845], ["Si", 0.0, 0.0, 0.3845], ["Si", 0.1667, 0.3333, 0.3845], ["Si", 0.3333, 0.6667, 0.3845], ["Si", 0.3333, 0.1667, 0.3845], ["Si", 0.5, 0.5, 0.3845], ["Si", 0.6667, 0.8333, 0.3845], ["Si", 0.5, 1.0, 0.3845], ["Si", 0.6667, 0.3333, 0.3845], ["Si", 0.8333, 0.6667, 0.3845], ["Si", 0.8333, 0.1667, 0.3845], ["C", 0.1667, 0.6667, 0.3705], ["C", 0.3333, 0.0, 0.3705], ["C", 0.1667, 0.1667, 0.3705], ["C", 0.3333, 0.5, 0.3705], ["C", 0.5, 0.8333, 0.3705], ["C", 0.5, 0.3333, 0.3705], ["C", 0.6667, 0.6667, 0.3705], ["C", 0.8333, 0.0, 0.3705], ["C", 0.6667, 0.1667, 0.3705], ["C", 0.8333, 0.5, 0.3705], ["C", 0.0, 0.8333, 0.3705], ["C", 0.0, 0.3333, 0.3705], ["H", 0.1667, 0.6667, 0.3468], ["H", 0.3333, 0.0, 0.3468], ["H", 0.1667, 0.1667, 0.3468], ["H", 0.3333, 0.5, 0.3468], ["H", 0.5, 0.8333, 0.3468], ["H", 0.5, 0.3333, 0.3468], ["H", 0.6667, 0.6667, 0.3468], ["H", 0.8333, 0.0, 0.3468], ["H", 0.6667, 0.1667, 0.3468], ["H", 0.8333, 0.5, 0.3468], ["H", 0.0, 0.8333, 0.3468], ["H", 0.0, 0.3333, 0.3468], ["Si", 0.0021, 0.4982, 0.997], ["Si", 0.1727, 0.8343, 0.0007], ["Si", 0.0006, 0.9967, 0.0007], ["Si", 0.1657, 0.3302, 0.9985], ["Si", 0.3395, 0.6581, 0.9988], ["Si", 0.3372, 0.17, 0.0022], ["Si", 0.502, 0.5016, 0.0032], ["Si", 0.6704, 0.8396, 0.0003], ["Si", 0.4946, 0.9963, 0.0016], ["Si", 0.6624, 0.3327, 0.9999], ["Si", 0.8374, 0.6738, 0.9991], ["Si", 0.8307, 0.1615, 0.9995], ["C", 0.1717, 0.6647, 0.012], ["C", 0.3334, 0.0013, 0.0156], ["C", 0.1667, 0.1648, 0.0133], ["C", 0.3324, 0.4954, 0.0151], ["C", 0.4997, 0.8306, 0.0135], ["C", 0.5022, 0.3359, 0.0159], ["C", 0.6702, 0.6714, 0.0137], ["C", 0.8363, 0.0007, 0.0148], ["C", 0.665, 0.1656, 0.013], ["C", 0.8339, 0.5014, 0.0111], ["C", 0.0049, 0.8324, 0.0143], ["C", 0.9974, 0.3302, 0.0126], ["Si", 0.1679, 0.6658, 0.0549], ["Si", 0.3329, 0.0001, 0.0566], ["Si", 0.1662, 0.1663, 0.0556], ["Si", 0.3323, 0.4991, 0.0562], ["Si", 0.4994, 0.832, 0.0558], ["Si", 0.5004, 0.3338, 0.0568], ["Si", 0.6678, 0.6682, 0.0559], ["Si", 0.834, 0.0004, 0.0561], ["Si", 0.6666, 0.1668, 0.0555], ["Si", 0.8335, 0.5003, 0.0547], ["Si", 0.001, 0.833, 0.0559], ["Si", 0.9992, 0.3325, 0.0549], ["C", 0.1667, 0.5, 0.0697], ["C", 0.3333, 0.8333, 0.0697], ["C", 0.1667, 1.0, 0.0697], ["C", 0.3333, 0.3333, 0.0697], ["C", 0.5, 0.6667, 0.0697], ["C", 0.5, 0.1667, 0.0697], ["C", 0.6667, 0.5, 0.0697], ["C", 0.8333, 0.8333, 0.0697], ["C", 0.6667, 1.0, 0.0697], ["C", 0.8333, 0.3333, 0.0697], ["C", 0.0, 0.6667, 0.0697], ["C", 0.0, 0.1667, 0.0697], ["Si", 0.1667, 0.5, 0.1117], ["Si", 0.3333, 0.8333, 0.1117], ["Si", 0.1667, 1.0, 0.1117], ["Si", 0.3333, 0.3333, 0.1117], ["Si", 0.5, 0.6667, 0.1117], ["Si", 0.5, 0.1667, 0.1117], ["Si", 0.6667, 0.5, 0.1117], ["Si", 0.8333, 0.8333, 0.1117], ["Si", 0.6667, 1.0, 0.1117], ["Si", 0.8333, 0.3333, 0.1117], ["Si", 0.0, 0.6667, 0.1117], ["Si", 0.0, 0.1667, 0.1117], ["C", 0.1667, 0.6667, 0.1257], ["C", 0.3333, 0.0, 0.1257], ["C", 0.1667, 0.1667, 0.1257], ["C", 0.3333, 0.5, 0.1257], ["C", 0.5, 0.8333, 0.1257], ["C", 0.5, 0.3333, 0.1257], ["C", 0.6667, 0.6667, 0.1257], ["C", 0.8333, 0.0, 0.1257], ["C", 0.6667, 0.1667, 0.1257], ["C", 0.8333, 0.5, 0.1257], ["C", 0.0, 0.8333, 0.1257], ["C", 0.0, 0.3333, 0.1257], ["Si", 0.1667, 0.6667, 0.1676], ["Si", 0.3333, 0.0, 0.1676], ["Si", 0.1667, 0.1667, 0.1676], ["Si", 0.3333, 0.5, 0.1676], ["Si", 0.5, 0.8333, 0.1676], ["Si", 0.5, 0.3333, 0.1676], ["Si", 0.6667, 0.6667, 0.1676], ["Si", 0.8333, 0.0, 0.1676], ["Si", 0.6667, 0.1667, 0.1676], ["Si", 0.8333, 0.5, 0.1676], ["Si", 0.0, 0.8333, 0.1676], ["Si", 0.0, 0.3333, 0.1676], ["C", 1.0, 0.5, 0.1814], ["C", 0.1667, 0.8333, 0.1814], ["C", 0.0, 0.0, 0.1814], ["C", 0.1667, 0.3333, 0.1814], ["C", 0.3333, 0.6667, 0.1814], ["C", 0.3333, 0.1667, 0.1814], ["C", 0.5, 0.5, 0.1814], ["C", 0.6667, 0.8333, 0.1814], ["C", 0.5, 1.0, 0.1814], ["C", 0.6667, 0.3333, 0.1814], ["C", 0.8333, 0.6667, 0.1814], ["C", 0.8333, 0.1667, 0.1814], ["Si", 1.0, 0.5, 0.2234], ["Si", 0.1667, 0.8333, 0.2234], ["Si", 0.0, 0.0, 0.2234], ["Si", 0.1667, 0.3333, 0.2234], ["Si", 0.3333, 0.6667, 0.2234], ["Si", 0.3333, 0.1667, 0.2234], ["Si", 0.5, 0.5, 0.2234], ["Si", 0.6667, 0.8333, 0.2234], ["Si", 0.5, 1.0, 0.2234], ["Si", 0.6667, 0.3333, 0.2234], ["Si", 0.8333, 0.6667, 0.2234], ["Si", 0.8333, 0.1667, 0.2234], ["C", 0.1667, 0.6667, 0.2374], ["C", 0.3333, 0.0, 0.2374], ["C", 0.1667, 0.1667, 0.2374], ["C", 0.3333, 0.5, 0.2374], ["C", 0.5, 0.8333, 0.2374], ["C", 0.5, 0.3333, 0.2374], ["C", 0.6667, 0.6667, 0.2374], ["C", 0.8333, 0.0, 0.2374], ["C", 0.6667, 0.1667, 0.2374], ["C", 0.8333, 0.5, 0.2374], ["C", 0.0, 0.8333, 0.2374], ["C", 0.0, 0.3333, 0.2374], ["H", 0.1667, 0.6667, 0.2612], ["H", 0.3333, 0.0, 0.2612], ["H", 0.1667, 0.1667, 0.2612], ["H", 0.3333, 0.5, 0.2612], ["H", 0.5, 0.8333, 0.2612], ["H", 0.5, 0.3333, 0.2612], ["H", 0.6667, 0.6667, 0.2612], ["H", 0.8333, 0.0, 0.2612], ["H", 0.6667, 0.1667, 0.2612], ["H", 0.8333, 0.5, 0.2612], ["H", 0.0, 0.8333, 0.2612], ["H", 0.0, 0.3333, 0.2612], ["B", 0.8113, 0.6834, 0.7646], ["O", 0.0826, 0.046, 0.7408], ["B", 0.9152, 0.8474, 0.9485], ["O", 0.6143, 0.5957, 0.8136], ["O", 0.2813, 0.4729, 0.7782], ["O", 0.3398, 0.1553, 0.7263], ["B", 0.3757, 0.7225, 0.6721], ["B", 0.3245, 0.7609, 0.8855], ["O", 0.4663, 0.7038, 0.6907], ["O", 0.6266, 0.3259, 0.9637], ["O", 0.8025, 0.1289, 0.9631], ["O", 0.3114, 0.7948, 0.6833], ["O", 0.8212, 0.5379, 0.8408], ["O", 0.3157, 0.8697, 0.8711], ["O", 0.741, 0.2873, 0.7632], ["B", 0.928, 0.2863, 0.8773], ["O", 0.2299, 0.684, 0.907], ["O", 0.1771, 0.0386, 0.8843], ["B", 0.5162, 0.9392, 0.7544], ["O", 0.5294, 0.7157, 0.7705], ["O", 0.8932, 0.5798, 0.9108], ["B", 0.3596, 0.095, 0.7005], ["O", 0.3735, 0.8679, 0.7518], ["O", 0.3495, 0.6688, 0.6441], ["O", 0.5974, 0.074, 0.8792], ["O", 0.5756, 0.9467, 0.7856], ["O", 0.4629, 0.1465, 0.836], ["B", 0.5181, 0.6168, 0.699], ["Dy", 0.9633, 0.0294, 0.7902], ["B", 0.4916, 0.2812, 0.9521], ["O", 0.4511, 0.3791, 0.8772], ["B", 0.7504, 0.0553, 0.7195], ["O", 0.0495, 0.5145, 0.7859], ["O", 0.635, 0.3007, 0.644], ["Dy", 0.1099, 0.8128, 0.9049], ["B", 0.4762, 0.2562, 0.8194], ["O", 0.4047, 0.5027, 0.9205], ["O", 0.8108, 0.1409, 0.6444], ["B", 0.0312, 0.035, 0.673], ["O", 0.3619, 0.6282, 0.9615], ["O", 0.2715, 0.426, 0.6834], ["O", 0.3663, 0.173, 0.6425], ["B", 0.7906, 0.3149, 0.7341], ["B", 0.2005, 0.3491, 0.7617], ["O", 0.7337, 0.0063, 0.6888], ["O", 0.6797, 0.8757, 0.6437], ["O", 0.1774, 0.3705, 0.7313], ["O", 0.2732, 0.86, 0.8096], ["O", 0.437, 0.515, 0.722], ["O", 0.6397, 0.6225, 0.6879], ["O", 0.0141, 0.5, 0.9616], ["O", 0.7102, 0.5688, 0.754], ["O", 0.6749, 0.9881, 0.9206], ["B", 0.4917, 0.4411, 0.9079], ["O", 0.1399, 0.3157, 0.6415], ["O", 0.7782, 0.3283, 0.8142], ["O", 0.2465, 0.9712, 0.6894], ["O", 0.6757, 0.8666, 0.9639], ["B", 0.7387, 0.0037, 0.6596], ["O", 0.0342, 0.2734, 0.7765], ["O", 0.8489, 0.7127, 0.9632], ["B", 0.9601, 0.0022, 0.7229], ["O", 0.9744, 0.4763, 0.6454], ["B", 0.8816, 0.6809, 0.8492], ["B", 0.6037, 0.8313, 0.7875], ["Dy", 0.4945, 0.4837, 0.775], ["O", 0.8172, 0.4292, 0.7177], ["O", 0.9516, 0.9445, 0.6954], ["B", 0.2138, 0.9358, 0.8054], ["O", 0.7879, 0.6472, 0.6455], ["Dy", 0.2935, 0.686, 0.781], ["O", 0.1718, 0.3362, 0.9632], ["O", 0.163, 0.0162, 0.8005], ["O", 0.4072, 0.3346, 0.8254], ["O", 0.9994, 0.9951, 0.6444], ["O", 0.6135, 0.9965, 0.733], ["O", 0.3645, 0.1879, 0.9662], ["O", 0.0597, 0.3551, 0.8885], ["O", 0.8061, 0.7598, 0.8441], ["O", 0.708, 0.8524, 0.8091], ["O", 0.6461, 0.5566, 0.908], ["B", 0.6962, 0.3103, 0.7895], ["O", 0.9777, 0.089, 0.8329], ["B", 0.1827, 0.3028, 0.6685], ["Dy", 0.4009, 0.1313, 0.8867], ["O", 0.8663, 0.3566, 0.8626], ["B", 0.4244, 0.5476, 0.9498], ["B", 0.4071, 0.409, 0.851], ["O", 0.263, 0.2547, 0.7635], ["B", 0.2925, 0.4351, 0.7131], ["O", 0.3382, 0.981, 0.9233], ["B", 0.8256, 0.411, 0.84], ["B", 0.6541, 0.5988, 0.6585], ["B", 0.7008, 0.0686, 0.8952], ["B", 0.3385, 0.9428, 0.9511], ["O", 0.8191, 0.2156, 0.719], ["O", 0.3563, 0.5017, 0.8489], ["O", 0.4004, 0.715, 0.8241], ["O", 0.0086, 0.7675, 0.8614], ["B", 0.2477, 0.867, 0.6714], ["O", 0.5034, 0.5069, 0.9667], ["O", 0.9051, 0.7985, 0.7768], ["Dy", 0.4895, 0.9499, 0.8378], ["O", 0.852, 0.0159, 0.7358], ["O", 0.4295, 0.7267, 0.8749], ["Dy", 0.8127, 0.3343, 0.6755], ["Dy", 0.9664, 0.9869, 0.8724], ["B", 0.3948, 0.6432, 0.8492], ["B", 0.0302, 0.3896, 0.7829], ["O", 0.1749, 0.8342, 0.645], ["O", 0.9234, 0.8538, 0.9187], ["B", 0.4883, 0.1632, 0.6541], ["O", 0.4662, 0.9807, 0.9656], ["O", 0.4903, 0.1697, 0.6862], ["B", 0.2284, 0.1468, 0.7422], ["O", 0.4775, 0.3114, 0.9228], ["O", 0.8435, 0.1352, 0.8845], ["O", 0.5265, 0.5181, 0.6431], ["O", 0.2004, 0.8551, 0.964], ["O", 0.1325, 0.1728, 0.6822], ["B", 0.7193, 0.9966, 0.9493], ["Dy", 0.1443, 0.4681, 0.9296], ["B", 0.7719, 0.5698, 0.9115], ["O", 0.9849, 0.9754, 0.9646], ["O", 0.5601, 0.3009, 0.7932], ["O", 0.4945, 0.0349, 0.6433], ["B", 0.7054, 0.7276, 0.8217]]}, "definitions": "The barrier for holes is the channel's valence edge less the insulator's, and that for electrons is the insulator's conduction edge less the channel's. By our own rule, the glass's valence edge passes over one filled level for every 20 anions, which in oxides usually puts it 0.2 to 0.7 eV under the highest, and with nitrogen can put it further. Its conduction edge passes over up to as many empty levels that are spread over fewer than ten atoms.", "run_times": ["r²SCAN and HSE06 on the channel's crystal in our DFT code (8 atoms): 8 s on 16 vCPUs (Intel Xeon).", "melt, quench and vibrations of the glass with PET-MAD, 6 runs (125 atoms): 2,394 to 2,657 s each on 4 vCPUs (AMD EPYC).", "r²SCAN relaxation of the glass in our DFT code, 6 runs (125 atoms): 428 to 557 s each on 16 vCPUs (AMD EPYC, Intel Xeon).", "levels of the glass in our DFT code, once with HSE06 and twice with dielectric-dependent PBE0, 6 runs (125 atoms): 253 to 632 s each on 16 vCPUs (AMD EPYC, Intel Xeon).", "melt and quench of the insulator on the channel with PET-MAD, 10 runs (295 atoms): 1,075 to 2,042 s each on 16 vCPUs (AMD EPYC, Intel Xeon).", "r²SCAN relaxation of the stack in our DFT code, 10 runs (391 atoms): 254 to 559 s each on 16 vCPUs (AMD EPYC, Intel Xeon)."]}